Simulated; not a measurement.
{"formula": "CuZnGaSe3", "space_group": "Cm", "property": "Seebeck coefficient against doping and temperature", "of": {"carriers": "electrons"}, "method": {"name": "Boltzmann equation at a constant relaxation time, on HSE06's bands with spin–orbit coupling, as our own script fitted them to its levels and r²SCAN's", "program": "The DFT code and BoltzTraP2 26.3.1", "known_error": "In our tests on 16 doped crystals with gaps under 1 eV in r²SCAN, it missed 66 measured coefficients by 20 μV/K in the median, and nine in ten by under 70."}, "notes": ["BoltzTraP2 interpolated the bands from 437 k-points that symmetry leaves distinct, and misses further points near the edges by about 1 meV.", "Each mass is that of one parabolic band with as many electrons and the same conductivity or Seebeck coefficient.", "The values without an axis are for grains of all orientations side by side. In so low a symmetry the axes are the conductivity's principal ones, which are found anew at each doping and temperature.", "While one sign of carrier conducts, the coefficient depends on how the relaxation time changes with energy, and not on its length. The second set of values has scattering in proportion to the density of states, which in doped crystals missed measurements by more, nearly always falling short, and sometimes had the wrong sign.", "Doping only moves the Fermi level in the static crystal's bands, which is crude at 10²¹ per cm³. Phonon drag and polarons are left out, and whether the crystal can be so doped or so heated isn't calculated.", "The remaining notes are on the crystal's structure and ground state.", "r²SCAN puts Cu's and Ag's filled d levels too high, so such a compound's gap is typically 0.6 to 1.1 eV too narrow, and can close."], "caution": "Some of these results are doubtful; see the notes after them.", "values": {"net_doping_per_cm3": [1e+18, 1e+19, 1e+20, 1e+21], "seebeck_coefficient_microvolt_per_K": {"300 K": [-230, -81, -26, null], "600 K": [-322, -146, -61, null], "900 K": [-384, -201, -98, null]}, "seebeck_coefficient_with_scattering_by_density_of_states_microvolt_per_K": {"300 K": [-178, -45, 8, null], "600 K": [-262, -92, 9, null], "900 K": [-314, -132, -1, null]}, "seebeck_coefficient_by_axis_microvolt_per_K": {"best conducting": {"300 K": [-231, -82, -30, null], "600 K": [-324, -150, -73, null], "900 K": [-391, -210, -121, null]}, "second": {"300 K": [-229, -80, -24, null], "600 K": [-321, -145, -55, null], "900 K": [-381, -198, -86, null]}, "third": {"300 K": [-228, -80, -22, null], "600 K": [-319, -143, -48, null], "900 K": [-377, -193, -75, null]}}, "conductivity_over_relaxation_time_1e18_per_ohm_m_s": {"300 K": [0.21, 1.9, 13, null], "600 K": [0.19, 1.8, 12, null], "900 K": [0.17, 1.6, 12, null]}, "conductivity_over_relaxation_time_by_axis_1e18_per_ohm_m_s": {"best conducting": {"300 K": [0.23, 2.1, 15, null], "600 K": [0.21, 2.0, 15, null], "900 K": [0.2, 1.9, 15, null]}, "second": {"300 K": [0.21, 1.9, 12, null], "600 K": [0.19, 1.8, 12, null], "900 K": [0.17, 1.6, 11, null]}, "third": {"300 K": [0.19, 1.7, 10, null], "600 K": [0.17, 1.6, 9.7, null], "900 K": [0.15, 1.4, 8.9, null]}}, "undoped_seebeck_coefficient_microvolt_per_K": {"600 K": -593, "900 K": -395}, "undoped_seebeck_coefficient_with_scattering_by_density_of_states_microvolt_per_K": {"600 K": -965, "900 K": -639}, "undoped_seebeck_coefficient_by_axis_microvolt_per_K": {"best conducting": {"600 K": -240, "900 K": -156}, "second": {"600 K": -770, "900 K": -514}, "third": {"600 K": -1029, "900 K": -699}}, "undoped_conductivity_over_relaxation_time_1e18_per_ohm_m_s": {"600 K": 5.2e-05, "900 K": 0.0042}, "undoped_conductivity_over_relaxation_time_by_axis_1e18_per_ohm_m_s": {"best conducting": {"600 K": 7.1e-05, "900 K": 0.0057}, "second": {"600 K": 4.8e-05, "900 K": 0.0038}, "third": {"600 K": 3.8e-05, "900 K": 0.003}}, "undoped_carriers_of_each_sign_per_cm3": {"600 K": 220000000000000.0, "900 K": 1.9e+16}, "fermi_level_above_the_conduction_band_bottom_eV": {"300 K": [0.01, 0.12, 0.46, null], "600 K": [-0.06, 0.1, 0.43, null], "900 K": [-0.15, 0.06, 0.4, null]}, "conductivity_mass_in_electron_masses": {"300 K": [0.13, 0.15, 0.22, null], "600 K": [0.15, 0.16, 0.23, null], "900 K": [0.16, 0.17, 0.24, null]}, "seebeck_mass_in_electron_masses": {"300 K": [0.12, 0.13, 0.19, null], "600 K": [0.13, 0.14, 0.22, null], "900 K": [0.14, 0.15, 0.25, null]}, "highest_power_factor_over_relaxation_time_1e10_W_per_m_K2_s": {"300 K": 1.4, "600 K": 6.3, "900 K": 16}, "doping_at_that_power_factor_per_cm3": {"300 K": 4e+18, "600 K": 1e+20, "900 K": 2e+20}, "seebeck_coefficient_at_that_power_factor_microvolt_per_K": {"300 K": -135, "600 K": -63, "900 K": -96}, "with_a_coefficient_of_at_least_100_microvolt_per_K": {"highest_power_factor_over_relaxation_time_1e10_W_per_m_K2_s": {"600 K": 3.8, "900 K": 10}, "doping_at_that_power_factor_per_cm3": {"600 K": 1e+19, "900 K": 9e+19}, "seebeck_coefficient_at_that_power_factor_microvolt_per_K": {"600 K": -130, "900 K": -100}}, "gap_of_these_bands_eV": 1.17}, "structure": {"cell": {"a": 13.153, "b": 3.971, "c": 5.63, "beta": 115.33}, "sites": [["Cu", "2a", 0, 0, 0], ["Zn", "2a", 0.3358, 0, 0.3422], ["Ga", "2a", 0.6635, 0, 0.6838], ["Se", "2a", 0.1636, 0, 0.4212], ["Se", "2a", 0.4996, 0, 0.763], ["Se", "2a", 0.8347, 0, 0.0857]], "relaxed_in": "r²SCAN", "starting_structure": "a calculated one from the Materials Project"}, "ground_state": {"method": "r²SCAN", "program": "dft", "energy_above_hull_meV_per_atom": 15, "magnetic_order": "none"}, "notes_on_the_results": {"notes": ["The bands are r²SCAN's, corrected by a fit to HSE06's own levels at 47 k-points. Near the edges the fit misses a point that is left out of it by about 5 meV, on average.", "The bands have a gap of 1.17 eV, against a gap of 0.42 eV in r²SCAN with spin–orbit coupling.", "Within 0.3 eV of their bottom, the conduction bands have minima at Γ (one valley).", "The undoped values hang on the gap, and the coefficient above all on the assumption that electrons and holes have the same relaxation time. At 600 and 900 K they hold only for a perfect crystal, since a real one's defects can outnumber so few carriers. At 600 K the coefficient can be tens of μV/K off, since the sums count no state over 18 kT from the Fermi level. At 300 K the gap is too wide for the sums to give them.", "A null Seebeck coefficient at one doping is where the Fermi level would lie over 0.5 eV beyond the gap, which wasn't calculated.", "The highest power factor is sought among the dopings of 10¹⁷ to 10²¹ per cm³ that give the coefficient the carriers' own sign, and leave the Fermi level within 0.5 eV of the gap. At 600 and 900 K it is still rising at one of those limits. At 600 and 900 K its coefficient is under 100 μV/K in size, so the carriers' own conduction of heat would leave a poor thermoelectric."]}, "run_times": {"this_property": ["r²SCAN+SOC single point with band energies, 7 runs (6 atoms, 135 k-points): from 13 s (bands at 13 k-points) to 44 s (bands at 150 k-points) on 16 vCPUs (AMD EPYC), summing to 2.7 min.", "Gaussian-process model of a hybrid's correction to the bands, 3 runs: 1 to 2 s each on 4 vCPUs (AMD EPYC), summing to 5 s.", "HSE06+SOC single point with band energies, 2 runs (6 atoms, 36 k-points, light settings): 2.0 min (bands at 15 k-points) and 2.1 min (bands at 19 k-points) on 16 vCPUs (AMD EPYC).", "BoltzTraP2, band interpolation and Boltzmann transport (6 atoms, 8 bands, 437 irreducible k-points): 31 s on 4 vCPUs (AMD EPYC).", "BoltzTraP2, band interpolation and search for valleys (6 atoms, 8 bands, 437 irreducible k-points): 27 s on 4 vCPUs (AMD EPYC).", "Together these used 1.9 vCPU-hours."]}}